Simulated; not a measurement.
{"formula": "Ag13Al3", "space_group": "Amm2", "property": "Bader charges", "method": {"name": "r²SCAN, with Bader's analysis of the density", "program": "our DFT code", "known_error": "In our tests on over 100 crystals, our DFT code's and VASP's mean charges of an element differed by 0.01 e in the median, and by about 0.3 e at most, in perchlorates, where our DFT code's match a calculation with all the electrons."}, "notes": ["Sites are numbered by element in the order of the structure's list, and are given only where an element's atoms differ by 0.05 e or more.", "A Bader charge is not an oxidation state: in a salt it's usually smaller, and in an alloy it also counts how the atoms share the space.", "Our own script averages the atoms' charges, and gives any maximum of the density on a bond between two like atoms of a non-metal or metalloid to those atoms.", "Electrons between the atoms, as in an electride, count as an atom's unless the density has a maximum there."], "values": {"mean_charges_e": {"Ag": -0.22, "Al": 0.96}, "charges_of_unlike_sites_e": {"Ag1": -0.16, "Ag2": -0.2, "Ag3": -0.14, "Ag4": -0.1, "Ag5": -0.19, "Ag6": -0.37, "Ag7": -0.26}, "mean_basin_volumes_Å3": {"Ag": 17.9, "Al": 12.2}}, "structure": {"cell": {"a": 8.147, "b": 8.075, "c": 8.196}, "sites": [["Ag", "2a", 0, 0, 0], ["Ag", "2a", 0, 0, 0.4935], ["Ag", "2b", 0.5, 0, 0.4934], ["Ag", "4c", 0.2543, 0, 0.7453], ["Ag", "4d", 0, 0.2476, 0.2462], ["Ag", "4e", 0.5, 0.2376, 0.2422], ["Ag", "8f", 0.2536, 0.2447, 0.996], ["Al", "2b", 0.5, 0, 0.9875], ["Al", "4c", 0.2463, 0, 0.2493]], "relaxed_in": "r²SCAN", "starting_structure": "a calculated one from the Alexandria database"}, "ground_state": {"method": "r²SCAN", "program": "our DFT code", "energy_above_hull_meV_per_atom": 35, "magnetic_order": "none"}, "run_times": {"this_property": ["Our DFT code, r²SCAN single point with Bader charges (16 atoms, 360 k-points): 26 s on 16 vCPUs (AMD EPYC)."]}}